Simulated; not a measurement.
{"formula": "Tm(OH)2Cl", "space_group": "P2_1/m", "property": "lattice thermal conductivity", "of": {"temperature_K": 300}, "method": {"name": "the phonons' Boltzmann equation with three-phonon, four-phonon and isotope scattering, and wave-like tunnelling between branches, on forces from r²SCAN+rVV10", "program": "Our DFT code, and phono3py 4.13, with our own scripts for the force constants, the four-phonon rates and the isotopes' scattering", "known_error": "In our test of r²SCAN+rVV10 near 300 K on 14 crystals of layers or chains, and none of molecules, it was typically a factor of 1.4 from the measured value, and mostly too high. None of those was a metal or a magnet, or held hydrogen. Our first tests had four-phonon rates from the quartic constants alone. With this record's method, on r²SCAN's or r²SCAN+rVV10's forces from our DFT code, 68 crystals' conductivities near 300 K lay a median of 12% above their measured values, and missed them by a factor of 1.3 on average. Most of those have no molecular ion."}, "notes": ["The conductivity is a mean over directions, for the perfect lattice as it is at 0 K, whether or not that survives to this temperature.", "The force constants were fitted to the forces in 118 randomly displaced supercells, with Born charges found by perturbation theory in our DFT code with r²SCAN.", "Across weak bonds the value is the least sure: in three layered crystals, other random supercells moved it by 11 to 24%, and the ratio of the best direction to the worst by up to 37%.", "The strongest bonds set the cubic forces' share, which says little of a loosely held atom.", "The carriers' medians are weighted by the heat that each mode carries, and that of the free path needn't be the product of the other two. These medians follow whichever modes still carry the heat, so more scattering can raise them.", "The carriers' speed along a direction is only its part that way, and the figures that name no direction are of the mean.", "Branches are counted from the lowest at each wavevector.", "The phonons' mesh has 637 wavevectors, and a listed mode's share of the heat is that of all its equivalent wavevectors together. The modes nearest Γ also stand for the longer waves that the mesh misses, so their shares, and those of the lowest frequencies, depend on the mesh.", "Tunnelling between branches is in the conductivity, and is left out of the shares of the heat and of the medians.", "The 4f levels of Tm, which scatter phonons and hold heat in a real crystal, are left out.", "Hydrogen's zero-point motion is large, and its effect on the force constants is left out. In our test, r²SCAN gave LiH 1.5 times its measured conductivity, and NaH 3 times a pressed pellet's.", "Wavevectors q are in the reciprocal axes of the conventional cell.", "Our tests of these vibrations against measurement had no crystal with a partly filled 4f shell in the core.", "The remaining notes are on the crystal's structure and ground state.", "Tm is calculated as trivalent, with its 4f electrons held in the core, so their moment and levels are left out. Its PAW file is pslibrary's, regenerated with an added f projector that was set by agreement with VASP.", "Tm's empty 4f level may really lie below the conduction band, and narrow the gap.", "The gap in r²SCAN+rVV10 is usually too narrow, unless a real 4f level lies inside it."], "structure": {"cell": {"a": 6.102, "b": 3.512, "c": 6.523, "beta": 105.54}, "sites": [["Tm", "2e", 0.2183, 0.25, 0.3917], ["O", "2e", 0.0454, 0.25, 0.6603], ["O", "2e", 0.6048, 0.25, 0.408], ["H", "2e", 0.1375, 0.25, 0.8066], ["H", "2e", 0.6255, 0.25, 0.2658], ["Cl", "2e", 0.7281, 0.25, 0.9256]], "relaxed_in": "r²SCAN+rVV10", "starting_structure": "a measured one from the Crystallography Open Database"}, "values": {"conductivity_W_per_m_K": 5.7, "conductivity_by_axis_W_per_m_K": {"a": 5.4, "b": 9.1, "c": 3.1}, "principal_conductivities_W_per_m_K": [2.6, 5.4, 9.1], "isotopically_pure_conductivity_W_per_m_K": 5.8, "conductivity_in_100_nm_grains_W_per_m_K": 4.1, "conductivity_by_axis_within_one_100_nm_grain_W_per_m_K": {"a": 3.7, "b": 7.0, "c": 1.8}, "frequency_below_which_heat_is_carried_in_100_nm_grains_cm-1": {"50%": 78, "90%": 201}, "percent_of_heat_by_the_lowest_three_branches_in_100_nm_grains": 61, "lattice_thermal_diffusivity_mm2_per_s": 2.4, "isochoric_heat_capacity_MJ_per_m3_K": 2.43, "heat_carriers": {"median_free_path_nm": 26, "median_speed_km_per_s": 2.3, "median_lifetime_ps": 9.8, "percent_of_heat_capacity_that_carries_half_the_heat": 1.5}, "heat_carriers_along_the_best_direction": {"median_speed_km_per_s": 1.9, "median_lifetime_ps": 6.6, "percent_of_heat_capacity_that_carries_half_the_heat": 1.9}, "heat_carriers_along_the_worst_direction": {"median_speed_km_per_s": 1.8, "median_lifetime_ps": 21, "percent_of_heat_capacity_that_carries_half_the_heat": 0.2}, "frequency_below_which_heat_is_carried_cm-1": {"50%": 57, "90%": 169}, "percent_of_heat_by_frequency_cm-1": {"0 to 50": 42, "50 to 100": 29, "100 to 150": 15, "150 to 200": 7, "200 to 250": 1, "250 to 300": 0, "300 to 350": 2, "over 350": 5}, "percent_of_heat_by_branch": {"1": 21, "2": 22, "3": 28, "4": 5, "5": 4, "6": 3, "7 to 36": 16}, "modes_that_carry_the_most_heat": [{"branch": 3, "at": "q = (0, 1/13, 0)", "equivalent_wavevectors": 2, "frequency_cm-1": 39, "speed_km_per_s": 5.3, "lifetime_ps": 50, "percent_of_heat": 4.3}, {"branch": 3, "at": "q = (1/7, 0, 0)", "equivalent_wavevectors": 2, "frequency_cm-1": 34, "speed_km_per_s": 4.3, "lifetime_ps": 40, "percent_of_heat": 2.5}, {"branch": 3, "at": "q = (0, 0, 1/7)", "equivalent_wavevectors": 2, "frequency_cm-1": 30, "speed_km_per_s": 3.8, "lifetime_ps": 45, "percent_of_heat": 2.1}, {"branch": 3, "at": "q = (1/7, 0, −1/7)", "equivalent_wavevectors": 2, "frequency_cm-1": 43, "speed_km_per_s": 4.3, "lifetime_ps": 31, "percent_of_heat": 1.9}, {"branch": 3, "at": "q = (1/7, 1/13, 0)", "equivalent_wavevectors": 4, "frequency_cm-1": 54, "speed_km_per_s": 4.7, "lifetime_ps": 15, "percent_of_heat": 1.9}, {"branch": 1, "at": "q = (0, 1/13, 1/7)", "equivalent_wavevectors": 4, "frequency_cm-1": 26, "speed_km_per_s": 2.8, "lifetime_ps": 42, "percent_of_heat": 1.8}, {"branch": 1, "at": "q = (0, 0, 1/7)", "equivalent_wavevectors": 2, "frequency_cm-1": 14, "speed_km_per_s": 2.0, "lifetime_ps": 130, "percent_of_heat": 1.7}, {"branch": 2, "at": "q = (1/7, 1/13, −1/7)", "equivalent_wavevectors": 4, "frequency_cm-1": 35, "speed_km_per_s": 2.9, "lifetime_ps": 36, "percent_of_heat": 1.6}], "heat_capacity_weighted_anharmonic_linewidth_percent_of_frequency": 1.8, "cubic_forces_at_classical_thermal_displacements_percent_of_harmonic": 17, "four_phonon_percent_of_heat_carrying_phonons_scattering": 8, "tunnelling_percent_of_conductivity": 3}, "ground_state": {"method": "r²SCAN+rVV10", "program": "our DFT code", "energy_above_hull_meV_per_atom": 0, "magnetic_order_without_4f_moments": "none"}, "notes_on_the_results": {"notes": ["The isotopes' scattering is by Tamura's formula, with each atom's density of modes from our own sum over 27,777 wavevectors, in place of phono3py's widths.", "The four-phonon rates are our own sum of the golden rule. Beside the quartic constants, their amplitude has the cubic ones in second order, which cancel much of the quartic term where stiff bonds swing.", "Resonances, which the three-phonon rates already count, are subtracted from the four-phonon ones, and a rate that then falls below zero is set to zero.", "The direction of the lowest principal value lies 10° from the normal to a and b.", "The conductivity would be 9% higher without four-phonon scattering, and 3% lower in the relaxation-time approximation.", "Our own correction for the longest sound waves, which phono3py's mesh samples poorly, gives 13% of the conductivity.", "The grains' walls are taken to scatter every phonon. The conductivity in grains includes 0.20 W/(m K) of tunnelling, which was calculated again with the walls' scattering added to the modes' widths. The values by axis within one grain include tunnelling.", "Tunnelling isn't calculated again for the mean values without four-phonon scattering and with one isotope of each element, but is held at 0.20 W/(m K).", "By the fitted force constants, the lowest optical mode at Γ is 107 cm⁻¹, moving the atoms mostly along c, with 91% of its kinetic energy on Tm; and the lowest mode of the waves that double the cell, at q = (0, 0, 1/2), is 33 cm⁻¹, moving the atoms mostly along a, with 83% of its kinetic energy on Tm and 13% on O. Under 40 cm⁻¹ the fit can be off by tens of cm⁻¹, and can hide a weak instability. A mode can be low because its atoms are heavy, so these shares needn't show which atom is held most loosely.", "A separate calculation of its harmonic spectrum, by frozen waves, found no imaginary mode at its own wavevectors."]}, "run_times": {"this_property": ["Drawing of randomly displaced supercells: 2 s on 4 vCPUs (AMD EPYC).", "Our DFT code, r²SCAN+rVV10 single point, 56 runs: from 9 s (36 atoms, 2×2×2 k-mesh) to 23 s (60 atoms, 4 k-points) on 4 vCPUs (AMD EPYC), summing to 14 min.", "Our DFT code, r²SCAN+rVV10 single point, 66 runs: from 6 s (48 atoms, 2×2×2 k-mesh) to 12 s (60 atoms, 2×2×2 k-mesh) on 16 vCPUs, summing to 9.7 min.", "Our DFT code, r²SCAN DFPT permittivity and Born charges with their ground state (12 atoms, 72 k-points, 288-point k-mesh for the field's response in a reduced basis, 576-point k-mesh for the sum of the electric susceptibility): 53 s on 16 vCPUs (AMD EPYC).", "phono3py and our own script, phonon Boltzmann transport with three-phonon scattering and randomly sampled four-phonon processes, after a fit of force constants to given forces (12 atoms, 637 three-phonon q-points): 29 min on 16 vCPUs (AMD EPYC).", "Together these used 12 vCPU-hours."]}}